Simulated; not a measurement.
{"title": "Selective deposition: binding and first reactions of RuCp₂ [bis(cyclopentadienyl)ruthenium] on Si(100)-(2×1), with one H on each dimer atom", "notation": "A star marks what is bound to the surface. Cp is cyclopentadienyl.", "series": [{"series": "Selective deposition: RuCp₂ [bis(cyclopentadienyl)ruthenium] on each surface", "what_changes": "the surface"}, {"series": "Selective deposition: each precursor on Si(100)-(2×1), with one H on each dimer atom", "what_changes": "the precursor"}], "method": {"slab": "The slab was cut from the bulk crystal, with 7 atomic layers and an H-capped back. The lowest 2 layers and their H are held. For this record DFT relaxed all but the 32 held atoms of the slab's 80 (Si₅₆H₂₄), in a periodic cell of 10.87 by 10.87 Å at 90° (1.18 nm²) that is 30 Å high.", "dft": "Plane-wave PAW DFT, with a cutoff of 510 eV (around which the plane waves fade out), a 2×2 mesh of k-points shifted from Γ by 0.5 and 0.5 of a step, Gaussian smearing of 0.01 eV and a dipole correction. Each gas is one molecule in a box, at the same cutoff. Structures were converged on r²SCAN+rVV10's own forces, to 0.03 eV/Å unless a doubt says otherwise, by our optimiser, in which a learned potential only chooses the next point. Each energy is then a single point with a search for lower electronic states, magnetic ones included. The values in HSE06-D3(BJ), optB88-vdW, rev-vdW-DF2 and ωB97M-V are such single points on r²SCAN+rVV10's structures, and not those methods' own minima or saddles. ωB97M-V was run only where r²SCAN+rVV10 gives the slab a gap of over 1.2 eV in all the states concerned.", "search_for_poses": "Poses of the whole molecule were proposed by the learned potential PET-MAD-S 1.6.0 and another learned potential, from 240 starts and by brief heating. DFT relaxed 6 of the lowest. The bound state is the lowest that stayed whole, of those and of the reactions' own starts, and a lower one may exist.", "search_for_reactions": "The sorts of reaction were chosen by rule, from the molecule's groups and the face's sites. Each was searched with the potential PET-MAD (PET-MAD-S 1.6, learned from r²SCAN without spin), with D3(BJ) added, from many docked starts at a few sites of each kind and from the lowest poses, by climbing from half-made bonds and by driving them. A second search with a learned potential proposed further paths. DFT followed the likeliest paths of the likeliest sorts, going by their tops and by how firmly their products are held. A product is its own path's, and a lower one may lie at another site. A saddle has a negative curvature in DFT, and was followed down on both sides. No barrier was searched for between the gas, the bound state and a path's own start. A lower path, or another reaction altogether, may exist.", "warnings": "The optimiser's points go through the program's interface for dynamics, which can warn of a trajectory's energy whenever the search jumps to an unrelated structure. A real change of electronic state at a given structure shows against its single point, and is then listed as a doubt.", "states": "All of these are r²SCAN+rVV10's, unless a key names another method. An atom's number is its place in the cell, and a bonded neighbour is any atom within about 1.3 times the sum of the covalent radii, which at a saddle can be a mere contact. Energies count from the surface before the step, with any arriving gas far away. An imaginary wavenumber is from DFT's curvature along a direction that the optimiser's model gave, so its size is a lower limit. Bader's charges are left out where their basins were doubtful, and on a slab with covalent bonds between like atoms, where their signs can mislead. Löwdin's are on another scale, and are too positive by the electrons that their orbitals miss, as their mean shows. A slab's gap and edges are those of the whole thin slab at its k-points, surface states and underside included, so they aren't the material's own. Those points omit Γ, so they can overstate even the slab's gap, and serve only to compare states. Where a molecule has no bound empty level, its LUMO is a state of its box. The dipole is the whole cell's, and is positive where its positive end is on top. Lists of vibrations hold the other atoms still, and so can give a smaller imaginary one. Positions are those of the molecule and the atoms that hold it, with the vacuum along +z."}, "known_errors": ["This method's transition states missed our check against measurements: r²SCAN+rVV10 put 18 of 19, mostly of small molecules on silicon and metals, lower against the gas than experiments do, and was off by 0.38 eV on average (76% of their mean size, or 3.7 decades in a rate at 250 °C), and rev-vdW-DF2 by 0.30 eV (59%). A second check judged r²SCAN+rVV10's mean errors by pass marks that we fixed beforehand. Its measurements are mostly of small molecules, and its desorptions mostly of weakly bound ones, near 200 K. The 55 free-energy barriers to desorption from metals were 22% off, mostly too high, which passes, but is no better than guessing one value for all (rev-vdW-DF2 was 30% off, mostly too low, and misses). Without Au and Ag r²SCAN+rVV10's error is 32%, which would miss. The 31 on bare oxides and graphite were 18% off, which passes (rev-vdW-DF2 was 29% off, and misses). The 20 prefactors of desorption were 1.5 decades off, mostly too high, which only just passes, but is no better than guessing one value for all. The 16 free-energy barriers to a first reaction on metals were 26% off, mostly too low, which misses (rev-vdW-DF2 was 26% off, mostly too low, and misses). The 14 free-energy barriers to a layer's decomposition on metals were 51% off, mostly too high, which misses, and is no better than guessing one value for all (rev-vdW-DF2 was 50% off, and misses). The worst was four times too high, in a perfect layer that left its fragments no free site, and 3 more layers gave no value. The 10 chances that a precursor reacts at a collision were 4.2 decades off, too high in 8, which misses, and is no better than guessing one value for all (rev-vdW-DF2 was 4.0 decades off, too high in 8, and misses). About half of those references are our estimates from the dose that saturates a face, whereas the calculation is for its best site. The 12 chances that H₂ or CH₄ reacts at a collision with a metal were 1.6 decades off, too high in 12, which passes (rev-vdW-DF2 was 1.0 decades off, too high in 10, and passes). The 43 full layers' densities were 27% off, which misses. On metals the outcome was right for 42 of 43 molecules that react on heating, and 18 of 27 that leave whole, which misses. Another 5 of its slowest cases hadn't ended. No rate was checked for a precursor of Mo, Ru or Hf, on a native oxide, or for any precursor on a layer.", "In r²SCAN+rVV10, 39 bound states moved by 0.02 eV on average (1% of the binding), and by 0.2 eV at most. The tops of 34 fastest reactions moved by 0.11 eV (11% of the barrier): four were lower by 0.1 to 0.5 eV, and three were higher, the worst by 0.8 and 1.2 eV. Once a slower reaction's top fell by 0.5 eV, which made it the fastest. Both searches share their potentials and their rules for sites, so they can miss the same path.", "Outside the rates, energies are electronic ones, extrapolated to no smearing, with no zero-point, thermal or entropy terms and no spin–orbit coupling. They hold for this slab and coverage, and the slab's size wasn't varied for this case.", "The face is one ideal slab, without steps, defects or impurities other than any that its description names, and it carries one such molecule in each cell.", "These are calculated steps on ideal slabs, and no forecast of whether or where a film grows, even where the methods agree. A rule that we built on such steps called 22 of 50 published cases of selective deposition rightly (44%), where always saying “no selectivity” gets 25.", "Our H-terminated Si(100) is taken to keep all its H, but a dimer's loss of H₂ costs only 2.2 eV on average in r²SCAN+rVV10. So a hot face has some bare dimers, whose reactions are left out, and can outweigh those that are given."], "doubts": ["This is the flat monohydride, whereas a wafer that was last cleaned in HF is rougher and richer in H."], "binding": {"value": {"quantity": "adsorption energy, which is negative where it binds. With its sign turned it's the barrier to desorption, if none lies in the way of adsorption", "eV": {"r²SCAN+rVV10": -0.56, "HSE06-D3(BJ)": -0.68, "optB88-vdW": -0.69, "rev-vdW-DF2": -0.53, "ωB97M-V": -0.67}, "agreement": "The slab's 5 methods with dispersion agree on the sign, and span 0.16 eV, or 29% of r²SCAN+rVV10's value."}, "relaxed_poses_above_the_lowest_in_r²SCAN+rVV10_eV": "0.00, 0.05, 0.05, 0.05, 0.82 (it reacted), 0.91 (it reacted). These are the relaxations' own energies, before any search for a lower magnetic state.", "held_by": "no bond or hydrogen bond, going by distances", "shortest_distances_Å": {"its Ru to the face's H": 3.23}, "states": {"the surface alone": {"bonded_neighbours_Å": {"H77": "Si53 1.49", "H80": "Si56 1.49"}, "loewdin_charges_e": {"H77": -0.04, "H80": -0.04, "mean of all atoms": 0.04}, "gap_eV": {"r²SCAN+rVV10": 1.69, "HSE06-D3(BJ)": 2.12}, "band_edges_from_the_vacuum_eV": {"r²SCAN+rVV10": {"highest_filled": -5.24, "lowest_empty": -3.56}, "HSE06-D3(BJ)": {"highest_filled": -5.49, "lowest_empty": -3.37}}, "dipole_e_Å": 0.04}, "the free molecule": {"bonded_neighbours_Å": {"Ru81": "10 C at 2.18 to 2.18"}, "loewdin_charges_e": {"Ru81": 0.64, "mean of all atoms": 0.04}, "homo_lumo_gap_eV": {"r²SCAN+rVV10": 4.29, "HSE06-D3(BJ)": 5.16}}, "the bound molecule": {"bonded_neighbours_Å": {"H77": "Si53 1.49", "H80": "Si56 1.49", "Ru81": "10 C at 2.18 to 2.18"}, "loewdin_charges_e": {"H77": -0.05, "H80": -0.05, "Ru81": 0.65, "mean of all atoms": 0.04}, "gap_eV": {"r²SCAN+rVV10": 1.5, "HSE06-D3(BJ)": 2.11}, "dipole_e_Å": 0.2}}, "vibrations": {"method": "r²SCAN+rVV10, harmonic, with imaginary wavenumbers written as negative", "moving_atoms": "C10H10Ru", "zero_point_energy_less_the_reactants_eV": 0.01, "wavenumbers_per_cm": [3234, 3234, 3224, 3224, 3219, 3218, 3210, 3210, 3195, 3195, 1432, 1431, 1430, 1430, 1384, 1382, 1363, 1361, 1269, 1269, 1121, 1119, 1071, 1067, 1060, 1058, 1017, 1016, 1005, 1005, 898, 895, 887, 884, 848, 848, 848, 845, 824, 821, 819, 814, 808, 805, 605, 604, 597, 597, 455, 454, 392, 390, 381, 331, 156, 154, 80, 70, 48, 40, 33, 24, 20]}, "positions_Å": "Si53 -3.23 5.95 14.94; Si56 0.51 2.21 14.94; H77 -2.85 5.56 16.34; H80 0.13 2.59 16.34; Ru81 -1.36 4.08 18.79; C82 -0.59 5.86 19.79; C83 -0.90 6.18 18.43; C84 -0.08 5.36 17.59; C85 0.74 4.54 18.43; C86 0.42 4.85 19.79; H87 -1.05 6.30 20.66; H88 -1.62 6.91 18.10; H89 -0.07 5.38 16.51; H90 1.47 3.83 18.10; H91 0.86 4.40 20.66; C92 -2.65 2.79 17.59; C93 -3.46 3.62 18.43; C94 -3.14 3.31 19.79; C95 -2.13 2.30 19.78; C96 -1.82 1.98 18.42; H97 -2.66 2.79 16.51; H98 -4.19 4.34 18.10; H99 -3.58 3.76 20.66; H100 -1.68 1.85 20.65; H101 -1.11 1.25 18.09"}, "reactions": [{"sort": "exchange of its C₅H₅ with the face's Si–H", "equation": "Si–H* + RuCp₂ → Si–Ru(C₅H₅)* + CpH", "reacting_bonds": {"where_the_path's_search_began": "at a SiH bonded to three Si, with that group's own hydrogen", "bonds_to_form": ["H77–C93", "Ru81–Si53"], "bonds_to_break": ["Si53–H77"], "bonds_free_to_break_or_stay": ["Ru81–C92", "Ru81–C93", "Ru81–C94", "Ru81–C95", "Ru81–C96"]}, "outcome": "Two saddles were found on the path. The product has a lower form, which DFT relaxed from another start, and the way to it wasn't calculated. DFT relaxed another start at this site to a minimum with the by-product still adsorbed, and that gives the products on the surface. No way to it was joined. The by-product was then taken away and the rest relaxed by DFT, with no saddle for its leaving searched for.", "clusters": "A value “on a cluster” is the slab's in HSE06-D3(BJ), plus the named method's less HSE06-D3(BJ)'s on C10H24RuSi9, which is cut from each structure around the reacting atoms, with H on its 12 cut bonds. A gas is its own cluster. Those runs are the DFT code's, all-electron and scalar-relativistic, with the functionals in x2c-TZVPPall with added diffuse functions, and with no counterpoise correction. Whatever the cluster leaves out, such as most of a molecule's binding by dispersion, stays the hybrid's. As a test of the cut, the change from r²SCAN+rVV10 to HSE06-D3(BJ) in the barrier differs by 0.07 eV between cluster and slab, or 4% of that value.", "values": [{"quantity": "barrier, from the bound molecule to the highest saddle", "eV": {"r²SCAN+rVV10": 1.82, "HSE06-D3(BJ)": 1.84, "optB88-vdW": 1.75, "rev-vdW-DF2": 1.72}, "agreement": "The slab's 4 methods with dispersion span 0.12 eV, or 7% of r²SCAN+rVV10's value."}, {"quantity": "energy of the highest saddle, from the reactants apart", "eV": {"r²SCAN+rVV10": 1.26, "HSE06-D3(BJ)": 1.16, "optB88-vdW": 1.06, "rev-vdW-DF2": 1.19, "ωB97M-V on a cluster": 1.4}, "agreement": "The slab's 4 methods with dispersion agree on the sign, and span 0.20 eV, or 16% of r²SCAN+rVV10's value."}, {"quantity": "reaction energy with all the products on the surface, from the reactants apart", "eV": {"r²SCAN+rVV10": 0.5, "HSE06-D3(BJ)": 0.42, "optB88-vdW": 0.32, "rev-vdW-DF2": 0.5}, "agreement": "The slab's 4 methods with dispersion agree on the sign, and span 0.18 eV, or 36% of r²SCAN+rVV10's value."}, {"quantity": "reaction energy with the by-product in the gas, from the reactants apart", "eV": {"r²SCAN+rVV10": 1.54, "HSE06-D3(BJ)": 1.54, "optB88-vdW": 1.38, "rev-vdW-DF2": 1.44}, "agreement": "The slab's 4 methods with dispersion agree on the sign, and span 0.16 eV, or 10% of r²SCAN+rVV10's value."}, {"quantity": "the same, with the product in its settled form", "eV": {"r²SCAN+rVV10": 1.32, "HSE06-D3(BJ)": 1.34, "optB88-vdW": 1.18, "rev-vdW-DF2": 1.25}, "agreement": "The slab's 4 methods with dispersion agree on the sign, and span 0.16 eV, or 12% of r²SCAN+rVV10's value."}, {"quantity": "desorption energy of the by-product, which includes the surface's relaxation afterwards, with no barrier searched for", "eV": {"r²SCAN+rVV10": 1.04, "HSE06-D3(BJ)": 1.12, "optB88-vdW": 1.06, "rev-vdW-DF2": 0.94}, "agreement": "The slab's 4 methods with dispersion agree on the sign, and span 0.18 eV, or 17% of r²SCAN+rVV10's value."}], "notes": ["Where two minima follow each other on the path, the saddle between them wasn't located. They can differ in conformation or in bonding."], "states": [{"state": "the path's start", "is": "a minimum", "energy_eV": -0.51, "lengths_Å": {"H77–C93": 3.1, "Ru81–Si53": 4.57, "Si53–H77": 1.49, "Ru81–C92": 2.18, "Ru81–C93": 2.18, "Ru81–C94": 2.18, "Ru81–C95": 2.18, "Ru81–C96": 2.18}, "bonded_neighbours_Å": {"Si53": "H77 1.49, Si44 2.35, Si45 2.36, Si50 2.41", "H77": "Si53 1.49", "Ru81": "10 C at 2.18 to 2.18", "C92": "H97 1.08, C93 1.43, C96 1.43, Ru81 2.18", "C93": "H98 1.08, C94 1.43, C92 1.43, Ru81 2.18", "C94": "H99 1.08, C95 1.43, C93 1.43, Ru81 2.18", "C95": "H100 1.08, C94 1.43, C96 1.43, Ru81 2.18", "C96": "H101 1.08, C95 1.43, C92 1.43, Ru81 2.18"}, "loewdin_charges_e": {"Si53": 0.14, "H77": -0.05, "Ru81": 0.65, "C92": -0.19, "C93": -0.19, "C94": -0.18, "C95": -0.19, "C96": -0.19, "mean of all atoms": 0.04}, "gap_eV": {"r²SCAN+rVV10": 1.49, "HSE06-D3(BJ)": 2.12}, "dipole_e_Å": 0.19}, {"state": "saddle 1", "is": "a saddle", "energy_eV": 1.2, "lengths_Å": {"H77–C93": 2.68, "Ru81–Si53": 2.9, "Si53–H77": 1.59, "Ru81–C92": 2.31, "Ru81–C93": 2.81, "Ru81–C94": 2.81, "Ru81–C95": 2.32, "Ru81–C96": 2.15}, "angles_deg": {"Si53–H77–C93": 119, "Ru81–C93–H77": 39, "H77–Si53–Ru81": 36, "C92–Ru81–Si53": 110, "C93–Ru81–Si53": 81, "C94–Ru81–Si53": 75, "C95–Ru81–Si53": 98, "C96–Ru81–Si53": 129}, "imaginary_wavenumber_per_cm": 120, "bonded_neighbours_Å": {"Si53": "H77 1.59, Si44 2.40, Si50 2.40, Si45 2.41, Ru81 2.90", "H77": "Si53 1.59, Ru81 1.86", "Ru81": "H77 1.86, 8 C at 2.13 to 2.32, Si53 2.90", "C92": "H97 1.08, C96 1.42, C93 1.44, Ru81 2.31", "C93": "H98 1.08, C94 1.38, C92 1.44", "C94": "H99 1.08, C93 1.38, C95 1.44", "C95": "H100 1.08, C96 1.42, C94 1.44, Ru81 2.32", "C96": "H101 1.08, C95 1.42, C92 1.42, Ru81 2.15"}, "loewdin_charges_e": {"Si53": 0.12, "H77": -0.08, "Ru81": 0.7, "C92": -0.22, "C93": -0.16, "C94": -0.17, "C95": -0.22, "C96": -0.18, "mean of all atoms": 0.04}, "gap_eV": {"r²SCAN+rVV10": 0.96, "HSE06-D3(BJ)": 1.56}, "dipole_e_Å": 0.35}, {"state": "intermediate 1", "is": "a minimum", "energy_eV": 0.94, "lengths_Å": {"H77–C93": 2.61, "Ru81–Si53": 2.45, "Si53–H77": 1.83, "Ru81–C92": 2.35, "Ru81–C93": 3.06, "Ru81–C94": 3.09, "Ru81–C95": 2.41, "Ru81–C96": 2.14}, "other_bonds_since_the_reactants": "H77–Ru81 formed"}, {"state": "intermediate 2", "is": "a minimum", "energy_eV": 0.94, "lengths_Å": {"H77–C93": 2.54, "Ru81–Si53": 2.45, "Si53–H77": 1.84, "Ru81–C92": 2.14, "Ru81–C93": 2.35, "Ru81–C94": 3.06, "Ru81–C95": 3.1, "Ru81–C96": 2.41}, "other_bonds_since_the_reactants": "H77–Ru81 formed"}, {"state": "saddle 2", "is": "a saddle", "energy_eV": 1.26, "lengths_Å": {"H77–C93": 1.61, "Ru81–Si53": 2.44, "Si53–H77": 2.53, "Ru81–C92": 2.07, "Ru81–C93": 2.38, "Ru81–C94": 3.2, "Ru81–C95": 3.14, "Ru81–C96": 2.36}, "angles_deg": {"Si53–H77–C93": 135, "Ru81–C93–H77": 45, "H77–Si53–Ru81": 39, "C92–Ru81–Si53": 126, "C93–Ru81–Si53": 105, "C94–Ru81–Si53": 83, "C95–Ru81–Si53": 78, "C96–Ru81–Si53": 95}, "imaginary_wavenumber_per_cm": 730, "bonded_neighbours_Å": {"Si53": "Si45 2.42, Si50 2.43, Si44 2.43, Ru81 2.44", "H77": "Ru81 1.68", "Ru81": "H77 1.68, 8 C at 2.07 to 2.38, Si53 2.44", "C92": "H97 1.08, C96 1.43, C93 1.45, Ru81 2.07", "C93": "H98 1.08, C92 1.45, C94 1.47, Ru81 2.38", "C94": "H99 1.08, C95 1.35, C93 1.47", "C95": "H100 1.08, C94 1.35, C96 1.46", "C96": "H101 1.08, C92 1.43, C95 1.46, Ru81 2.36"}, "loewdin_charges_e": {"Si53": 0.02, "H77": 0.03, "Ru81": 0.61, "C92": -0.2, "C93": -0.12, "C94": -0.18, "C95": -0.11, "C96": -0.24, "mean of all atoms": 0.04}, "gap_eV": {"r²SCAN+rVV10": 1.64, "HSE06-D3(BJ)": 2.08}, "dipole_e_Å": 0.64}, {"state": "the path's end", "is": "a minimum", "energy_eV": 1.12, "lengths_Å": {"H77–C93": 1.2, "Ru81–Si53": 2.45, "Si53–H77": 3.05, "Ru81–C92": 2.05, "Ru81–C93": 2.47, "Ru81–C94": 3.32, "Ru81–C95": 3.2, "Ru81–C96": 2.35}, "bonded_neighbours_Å": {"Si53": "Si45 2.42, Si50 2.42, Si44 2.43, Ru81 2.45", "H77": "C93 1.20, Ru81 1.95", "Ru81": "H77 1.95, 8 C at 2.05 to 2.47, Si53 2.45", "C92": "H97 1.08, C96 1.42, C93 1.49, Ru81 2.05", "C93": "H98 1.09, H77 1.20, C92 1.49, C94 1.50, Ru81 2.47", "C94": "H99 1.08, C95 1.34, C93 1.50", "C95": "H100 1.08, C94 1.34, C96 1.47", "C96": "H101 1.08, C92 1.42, C95 1.47, Ru81 2.35"}, "loewdin_charges_e": {"Si53": -0.03, "H77": 0.13, "Ru81": 0.62, "C92": -0.19, "C93": -0.21, "C94": -0.17, "C95": -0.11, "C96": -0.23, "mean of all atoms": 0.04}, "gap_eV": {"r²SCAN+rVV10": 1.64, "HSE06-D3(BJ)": 2.07}, "dipole_e_Å": 0.7, "other_bonds_since_the_reactants": "H77–Ru81 formed"}, {"state": "the leaving gas", "is": "a molecule of C₅H₆", "lengths_Å": {"H77–C93": 1.1}, "bonded_neighbours_Å": {"H77": "C93 1.10", "C92": "H97 1.08, C96 1.35, C93 1.50", "C93": "H77 1.10, H98 1.10, C92 1.50, C94 1.50", "C94": "H99 1.08, C95 1.35, C93 1.50", "C95": "H100 1.08, C94 1.35, C96 1.46", "C96": "H101 1.08, C92 1.35, C95 1.46"}, "loewdin_charges_e": {"H77": 0.23, "C92": -0.14, "C93": -0.28, "C94": -0.14, "C95": -0.14, "C96": -0.14, "mean of all atoms": 0.04}, "homo_lumo_gap_eV": {"r²SCAN+rVV10": 4.15, "HSE06-D3(BJ)": 5.0}}, {"state": "the settled product", "bonded_neighbours_Å": {"Si53": "Si45 2.28, Si44 2.31, Si50 2.40, Ru81 2.40", "Ru81": "C86 2.15, C85 2.17, C84 2.20, C83 2.23, C82 2.23, Si54 2.37, Si53 2.40, Si45 2.46"}, "loewdin_charges_e": {"Si53": -0.04, "Ru81": 0.48, "mean of all atoms": 0.04}, "gap_eV": {"r²SCAN+rVV10": 0.71, "HSE06-D3(BJ)": 1.21}, "dipole_e_Å": 0.48}, {"state": "the products together on the surface", "bonded_neighbours_Å": {"Si53": "Ru81 2.32, Si45 2.38, Si50 2.39, Si44 2.40", "H77": "C93 1.10", "Ru81": "C85 2.14, C84 2.14, C96 2.16, C92 2.18, C83 2.23, C86 2.29, C82 2.30, Si53 2.32", "C92": "H97 1.09, C96 1.43, C93 1.52, Ru81 2.18", "C93": "H77 1.10, H98 1.10, C94 1.50, C92 1.52", "C94": "H99 1.08, C95 1.34, C93 1.50", "C95": "H100 1.08, C94 1.34, C96 1.47", "C96": "H101 1.09, C92 1.43, C95 1.47, Ru81 2.16"}, "loewdin_charges_e": {"Si53": 0.05, "H77": 0.2, "Ru81": 0.61, "C92": -0.21, "C93": -0.27, "C94": -0.15, "C95": -0.14, "C96": -0.22, "mean of all atoms": 0.04}, "gap_eV": {"r²SCAN+rVV10": 1.36, "HSE06-D3(BJ)": 1.89}, "dipole_e_Å": 0.46}, {"state": "the product without its by-product", "bonded_neighbours_Å": {"Si53": "Si44 2.28, Si45 2.32, Si50 2.38, Ru81 2.46", "Ru81": "C83 2.15, C84 2.16, C85 2.23, C86 2.23, C82 2.23, Si44 2.40, Si52 2.44, Si53 2.46"}, "loewdin_charges_e": {"Si53": -0.09, "Ru81": 0.48, "mean of all atoms": 0.04}, "gap_eV": {"r²SCAN+rVV10": 0.63, "HSE06-D3(BJ)": 1.2}, "dipole_e_Å": 0.39}], "vibrations_at_its_top": {"method": "r²SCAN+rVV10, harmonic, with imaginary wavenumbers written as negative", "moving_atoms": "C10H11RuSi", "zero_point_energy_less_the_reactants_eV": -0.04, "wavenumbers_per_cm": [3234, 3232, 3226, 3222, 3212, 3210, 3209, 3199, 3188, 3177, 1862, 1552, 1439, 1435, 1391, 1384, 1373, 1370, 1319, 1274, 1272, 1129, 1128, 1070, 1069, 1068, 1056, 1031, 1019, 1014, 977, 959, 950, 922, 912, 880, 863, 845, 836, 835, 827, 825, 818, 793, 743, 677, 639, 598, 589, 537, 420, 399, 383, 366, 341, 319, 304, 263, 207, 181, 137, 112, 98, 86, 72, 48, 37, 30, -734]}, "positions_Å": {"saddle 2": "Si44 6.74 4.26 13.82; Si45 9.34 6.87 13.81; Si50 5.83 7.73 14.88; Si53 7.55 6.06 15.22; H77 6.63 5.41 17.49; Ru81 8.30 5.38 17.44; C82 8.61 3.27 16.89; C83 9.03 3.46 18.24; C84 10.11 4.39 18.26; C85 10.35 4.80 16.92; C86 9.44 4.09 16.08; H87 7.83 2.61 16.54; H88 8.60 2.97 19.10; H89 10.64 4.74 19.13; H90 11.11 5.50 16.58; H91 9.42 4.15 15.00; C92 7.99 6.43 19.20; C93 6.60 6.11 18.93; C94 5.97 7.34 18.42; C95 6.97 8.16 18.03; C96 8.26 7.55 18.37; H97 8.58 6.03 20.01; H98 6.06 5.35 19.48; H99 4.92 7.44 18.20; H100 6.87 9.10 17.51; H101 9.20 8.09 18.36", "the product without its by-product": "Si44 6.81 4.33 13.53; Si45 9.49 6.87 13.74; Si50 5.98 7.61 14.93; Si53 7.69 5.95 14.87; Ru81 7.20 3.74 15.82; C82 6.93 2.46 17.63; C83 6.39 3.78 17.81; C84 7.47 4.72 17.72; C85 8.67 3.99 17.47; C86 8.32 2.61 17.38; H87 6.38 1.53 17.66; H88 5.36 4.02 18.03; H89 7.38 5.79 17.87; H90 9.66 4.40 17.33; H91 9.00 1.81 17.14"}}, {"sort": "scission of its Ru–C₅H₅ bond", "equation": "RuCp₂ → Ru(C₅H₅)* + C₅H₅*, with further changes of bonds, opening one of the face's Si–Si bonds", "reacting_bonds": {"where_the_path's_search_began": "with the molecule's Ru brought to a Si atom bonded to four Si, and its C to a SiH bonded to three Si, across the bond between those", "bonds_to_form": ["Ru81–Si41", "C83–Si50"], "bonds_to_break": ["Ru81–C82", "Ru81–C83", "Ru81–C84", "Ru81–C85", "Ru81–C86", "Si41–Si50"]}, "outcome": "4 saddles were found on the path.", "doubts": ["Some of these results are doubtful; see the notes after them."], "values": [{"quantity": "barrier, from the bound molecule to the highest saddle", "eV": {"r²SCAN+rVV10": 2.46, "HSE06-D3(BJ)": 2.57, "optB88-vdW": 2.35, "rev-vdW-DF2": 2.36}, "agreement": "The slab's 4 methods with dispersion span 0.22 eV, or 9% of r²SCAN+rVV10's value."}, {"quantity": "energy of the highest saddle, from the reactants apart", "eV": {"r²SCAN+rVV10": 1.9, "HSE06-D3(BJ)": 1.89, "optB88-vdW": 1.66, "rev-vdW-DF2": 1.83}, "agreement": "The slab's 4 methods with dispersion agree on the sign, and span 0.24 eV, or 13% of r²SCAN+rVV10's value."}, {"quantity": "reaction energy with all the products on the surface, from the reactants apart", "eV": {"r²SCAN+rVV10": 1.61, "HSE06-D3(BJ)": 1.73, "optB88-vdW": 1.18, "rev-vdW-DF2": 1.41}, "agreement": "The slab's 4 methods with dispersion agree on the sign, and span 0.55 eV, or 34% of r²SCAN+rVV10's value."}], "notes": ["Where two minima follow each other on the path, the saddle between them wasn't located. They can differ in conformation or in bonding.", "HSE06-D3(BJ)'s values are less sure, since the program warned of saddle 3, saddle 4 and the path's end (dispersion reference change)."], "states": [{"state": "saddle 1", "is": "a saddle", "energy_eV": 1.9, "lengths_Å": {"Ru81–Si41": 2.6, "C83–Si50": 3.42, "Ru81–C82": 2.83, "Ru81–C83": 2.49, "Ru81–C84": 2.24, "Ru81–C85": 2.28, "Ru81–C86": 2.72, "Si41–Si50": 2.32}, "angles_deg": {"C82–Ru81–Si41": 134, "C83–Ru81–Si41": 106, "C84–Ru81–Si41": 102, "C85–Ru81–Si41": 132, "C86–Ru81–Si41": 156, "Si50–Si41–Ru81": 92, "Ru81–C83–Si50": 72, "Si41–Si50–C83": 88}, "imaginary_wavenumber_per_cm": 106, "bonded_neighbours_Å": {"Si41": "Si50 2.32, Si37 2.44, Si34 2.50, Ru81 2.60", "Si50": "H74 1.49, Si42 2.30, Si41 2.32, Si53 2.42", "Ru81": "C95 2.12, C96 2.21, C94 2.24, C84 2.24, C85 2.28, C83 2.49, Si49 2.33, Si41 2.60", "C82": "H87 1.08, C86 1.38, C83 1.43", "C83": "H88 1.08, C84 1.41, C82 1.43, Ru81 2.49", "C84": "H89 1.08, C83 1.41, C85 1.42, Ru81 2.24", "C85": "H90 1.08, C84 1.42, C86 1.44, Ru81 2.28", "C86": "H91 1.08, C82 1.38, C85 1.44"}, "loewdin_charges_e": {"Si41": 0.04, "Si50": 0.14, "Ru81": 0.65, "C82": -0.17, "C83": -0.17, "C84": -0.2, "C85": -0.19, "C86": -0.15, "mean of all atoms": 0.04}, "gap_eV": {"r²SCAN+rVV10": 1.59, "HSE06-D3(BJ)": 2.12}, "dipole_e_Å": 0.56, "other_bonds_since_the_reactants": "Si49–Ru81 formed, and Si41–Si49, Ru81–C92 and Ru81–C93 parted"}, {"state": "the path's end", "is": "a minimum", "energy_eV": 1.61, "lengths_Å": {"Ru81–Si41": 2.39, "C83–Si50": 1.97, "Ru81–C82": 4.32, "Ru81–C83": 3.77, "Ru81–C84": 3.86, "Ru81–C85": 4.31, "Ru81–C86": 4.59, "Si41–Si50": 3.29}, "bonded_neighbours_Å": {"Si41": "Ru81 2.39, Si37 2.41, Si34 2.49, Si42 2.67", "Si50": "H74 1.50, C83 1.97, Si53 2.37, Ru81 2.43", "Ru81": "C95 2.15, C96 2.15, C94 2.27, C92 2.27, C93 2.35, Si49 2.38, Si41 2.39, Si50 2.43", "C82": "H87 1.08, C86 1.36, C83 1.47", "C83": "H88 1.10, C82 1.47, C84 1.48, Si50 1.97", "C84": "H89 1.08, C85 1.36, C83 1.48", "C85": "H90 1.08, C84 1.36, C86 1.45", "C86": "H91 1.08, C82 1.36, C85 1.45"}, "loewdin_charges_e": {"Si41": 0.02, "Si50": 0.38, "Ru81": 0.48, "C82": -0.15, "C83": -0.33, "C84": -0.14, "C85": -0.16, "C86": -0.15, "mean of all atoms": 0.04}, "gap_eV": {"r²SCAN+rVV10": 0.8, "HSE06-D3(BJ)": 1.28}, "dipole_e_Å": 0.45, "other_bonds_since_the_reactants": "Si41–Si42, Si49–Ru81 and Si50–Ru81 formed, and Si41–Si49 and Si42–Si50 parted"}], "notes_on_the_results": {"doubts": ["Si41–Si50 and Ru81–C85 parted between intermediate 4 and intermediate 5, where no saddle was located, so the saddles given are those of other parts of the step.", "The path's start lies 1.73 eV above the reactants apart. No path up to it was converged, so a higher saddle may lie there.", "By the path's start, Si41–Si49 parted too. The energies include that.", "By intermediate 4, Si42–Si50 parted too. The energies include that."]}}], "rates": {"about": "Rates are by transition-state theory, from each named method's energies on r²SCAN+rVV10's structures, with a value for each temperature. The spread is the range of the methods' logarithms. rev-vdW-DF2 and optB88-vdW are close kin, so their agreement shows little. Gases are ideal, with their translation, rigid rotation, symmetry number and spin. Calculated vibrations are r²SCAN+rVV10's harmonic ones, of the whole molecule and of the surface's light atoms that it engages. A small imaginary one counts as real, and any under 50 cm⁻¹ is raised to that. Estimated vibrations come from a rule of ours, which turns a gas's rigid motions into soft vibrations and is fitted to calculated ones, so their prefactors are only typical ones. On 919 calculated states, most of them outside that fit, it misses the free energy's thermal part by 12% on average (about 13-fold in a rate at 280 °C), and by far more with bulky ligands, so it's shifted to match a like calculated state where there is one. Every site is taken to cover 0.2 nm², to match the calculated one, to ignore its neighbours and to trap each molecule that strikes it while it's empty. Desorption follows from that by detailed balance. “At once” marks a constant over kT/h, about 10¹³ s⁻¹, where this theory fails and no spread is given. A reaction's rate is how fast an unreacted site is converted for good, if that were its only reaction. A product can fall back until its by-product leaves, or until a further step uses it up, which is assumed to take a second. Only the time that a site spends unreacted is counted, so a rate can exceed that step's. The rate includes the wait for a molecule, so it can't exceed the collisions, and methods that all reach that limit may still differ on the barrier. Tunnelling, other conformers and a weakly bound molecule's free gliding are left out, so the spread isn't the whole error. These are single steps on an ideal face, and not rates of growth.", "celsius": [150, 250, 350, 450], "gas_pressure_Pa": 10, "log10_collisions_with_a_site_per_second": [4.2, 4.2, 4.1, 4.1], "the_whole_molecule": {"vibrations": "calculated", "entropy_of_adsorption_J_per_mol_K_at_250_C_and_1_bar": -159, "desorption": {"log10_prefactor_per_second_at_250_C": 16.3, "arrhenius_activation_energy_eV_at_250_C": {"r²SCAN+rVV10": 0.45, "rev-vdW-DF2": 0.42, "optB88-vdW": 0.59, "HSE06-D3(BJ)": 0.57, "ωB97M-V": 0.56}, "log10_rate_constant_per_second": {"r²SCAN+rVV10": [10.9, 11.9, 12.6, 13.1], "rev-vdW-DF2": [11.2, 12.2, 12.8, "at once"], "optB88-vdW": [9.2, 10.6, 11.5, 12.1], "HSE06-D3(BJ)": [9.4, 10.8, 11.6, 12.2], "ωB97M-V": [9.6, 10.9, 11.7, 12.3], "spread": [2.0, 1.6, 1.3, null]}}, "log10_share_of_sites_taken_if_it_did_not_react": {"r²SCAN+rVV10": [-6.6, -7.7, -8.4, -9.0], "rev-vdW-DF2": [-7.0, -8.0, -8.7, -9.1], "optB88-vdW": [-5.0, -6.4, -7.4, -8.0], "HSE06-D3(BJ)": [-5.2, -6.6, -7.5, -8.1], "ωB97M-V": [-5.4, -6.7, -7.6, -8.2], "spread": [2.0, 1.6, 1.3, 1.1]}}, "reactions": [{"equation": "Si–H* + RuCp₂ → Si–Ru(C₅H₅)* + CpH", "vibrations": "calculated", "over_its_transition_state_from_the_bound_molecule": {"log10_prefactor_per_second_at_250_C": 12.9, "arrhenius_activation_energy_eV_at_250_C": {"r²SCAN+rVV10": 1.8, "rev-vdW-DF2": 1.7, "optB88-vdW": 1.73, "HSE06-D3(BJ)": 1.82}, "log10_rate_constant_per_second": {"r²SCAN+rVV10": [-8.5, -4.4, -1.6, 0.4], "rev-vdW-DF2": [-7.3, -3.5, -0.8, 1.1], "optB88-vdW": [-7.7, -3.8, -1.1, 0.8], "HSE06-D3(BJ)": [-8.8, -4.6, -1.8, 0.2], "spread": [1.5, 1.1, 1.0, 0.9]}}, "log10_reverse_rate_constant_per_second": {"r²SCAN+rVV10": [5.7, 7.2, 8.2, 8.9], "rev-vdW-DF2": [6.5, 7.9, 8.8, 9.4], "optB88-vdW": [5.9, 7.4, 8.4, 9.1], "HSE06-D3(BJ)": [5.9, 7.3, 8.3, 9.1], "spread": [0.8, 0.7, 0.6, 0.5]}, "desorption_of_its_by_product": {"log10_prefactor_per_second_at_250_C": 17.9, "arrhenius_activation_energy_eV_at_250_C": {"r²SCAN+rVV10": 0.94, "rev-vdW-DF2": 0.84, "optB88-vdW": 0.96, "HSE06-D3(BJ)": 1.02}, "log10_rate_constant_per_second": {"r²SCAN+rVV10": [6.6, 8.8, 10.2, 11.2], "rev-vdW-DF2": [7.8, 9.8, 11.1, 12.0], "optB88-vdW": [6.4, 8.6, 10.1, 11.1], "HSE06-D3(BJ)": [5.6, 8.0, 9.6, 10.7], "spread": [2.2, 1.8, 1.5, 1.3]}}, "log10_chance_that_a_colliding_molecule_reacts_before_it_leaves": {"r²SCAN+rVV10": [-19.4, -16.3, -14.2, -12.7], "rev-vdW-DF2": [-18.5, -15.6, -13.7, -12.2], "optB88-vdW": [-17.1, -14.4, -12.6, -11.3], "HSE06-D3(BJ)": [-18.6, -15.5, -13.5, -12.0], "spread": [2.3, 1.9, 1.6, 1.4]}, "log10_rate_per_site_per_second_if_it_were_the_only_reaction": {"r²SCAN+rVV10": [-15.2, -12.1, -10.1, -8.6], "rev-vdW-DF2": [-14.3, -11.5, -9.5, -8.1], "optB88-vdW": [-12.8, -10.2, -8.5, -7.2], "HSE06-D3(BJ)": [-14.4, -11.3, -9.3, -7.9], "spread": [2.4, 1.9, 1.6, 1.4]}}, {"equation": "RuCp₂ → Ru(C₅H₅)* + C₅H₅*, with further changes of bonds, opening one of the face's Si–Si bonds", "note": "By r²SCAN+rVV10 at 150 °C its product mostly falls back, so its rate rests on the assumed further step, and would be higher if that is quicker.", "vibrations": "calculated and estimated", "over_its_transition_state_from_the_bound_molecule": {"log10_prefactor_per_second_at_250_C": 12.9, "log10_rate_constant_per_second": {"r²SCAN+rVV10": [-16.8, -11.1, -7.3, -4.5], "rev-vdW-DF2": [-15.6, -10.1, -6.4, -3.8], "optB88-vdW": [-15.5, -10.1, -6.4, -3.7], "HSE06-D3(BJ)": [-18.0, -12.1, -8.1, -5.2], "spread": [2.5, 2.0, 1.7, 1.5]}}, "log10_rate_per_site_per_second_if_it_were_the_only_reaction": {"r²SCAN+rVV10": [-32.5, -28.7, -26.1, -24.2], "rev-vdW-DF2": [-30.1, -26.8, -24.5, -22.8], "optB88-vdW": [-27.3, -24.5, -22.6, -21.2], "HSE06-D3(BJ)": [-33.9, -29.8, -27.1, -25.0], "spread": [6.6, 5.3, 4.5, 3.8]}}]}, "run_times": ["placing of the adsorbate's starts, by geometry alone: 4 s on 4 vCPUs (Intel Xeon).", "relaxations with a learned potential, and not DFT, 2 runs (101 atoms): 2 to 44 s each on one shared H100.", "anneals by molecular dynamics, and relaxations with a learned potential, and not DFT, 4 runs (90 to 101 atoms): 36 to 128 s each on one shared H100.", "search for poses with the learned potential PET-MAD-S 1.6.0 and D3 (101 atoms): 844 s on 16 vCPUs (AMD EPYC).", "r²SCAN+rVV10 relaxation, with the learned potential PET-MAD choosing the steps, 19 runs (80 to 101 atoms): 30 to 314 s each on 16 vCPUs (AMD EPYC, Intel Xeon).", "r²SCAN+rVV10 single point, with a search for lower electronic states, 39 runs (80 to 101 atoms): 45 to 499 s each on 16 vCPUs (AMD EPYC, Intel Xeon).", "r²SCAN+rVV10 relaxation of a molecule in the DFT code, with the learned potential PET-MAD choosing the steps, 3 runs (11 to 21 atoms): 41 to 96 s each on 8 vCPUs (AMD EPYC, Intel Xeon).", "r²SCAN+rVV10 single point of a molecule in the DFT code, with a search for lower electronic states, 3 runs (11 to 21 atoms): 45 to 111 s each on 8 vCPUs (AMD EPYC, Intel Xeon).", "search for the step's paths with the learned potential PET-MAD and D3(BJ), 2 runs (101 atoms): 1,914 to 11,242 s each on 32 vCPUs (AMD EPYC).", "first guesses at the step's saddles with the learned potential PET-MAD and D3(BJ), 2 runs (101 atoms): 221 to 327 s each on 16 vCPUs (Intel Xeon).", "searches for saddles and their ends with a learned potential, and not DFT, 5 runs (101 atoms): 24 to 691 s each on one shared H100.", "turning groups about their bonds, with no energies: 3 s on 4 vCPUs (AMD EPYC).", "checks of the proposed structures with the learned potential PET-MAD and D3(BJ) (101 atoms): 489 s on 8 vCPUs (Intel Xeon).", "r²SCAN+rVV10 search for saddles and their ends in the DFT code, with the learned potential PET-MAD choosing the steps, 2 runs (101 atoms): 1,479 to 3,011 s each on 32 vCPUs (AMD EPYC, Intel Xeon).", "r²SCAN+rVV10 search for saddles and their ends in the DFT code, with the learned potential PET-MAD choosing the steps, 6 runs (101 atoms): 1,238 to 6,877 s each on 16 vCPUs (AMD EPYC, Intel Xeon).", "rev-vdW-DF2 single point, with a search for lower electronic states, 6 runs (80 to 101 atoms): 31 to 126 s each on 16 vCPUs (AMD EPYC, Intel Xeon).", "optB88-vdW single point, with a search for lower electronic states, 6 runs (80 to 101 atoms): 44 to 406 s each on 16 vCPUs (AMD EPYC, Intel Xeon).", "HSE06-D3(BJ) single point, with a search for lower electronic states, 5 runs (90 to 101 atoms): 264 to 715 s each on 16 vCPUs (AMD EPYC).", "rev-vdW-DF2 single point of a molecule in the DFT code, with a search for lower electronic states, 3 runs (11 to 21 atoms): 24 to 57 s each on 8 vCPUs (AMD EPYC, Intel Xeon).", "optB88-vdW single point of a molecule in the DFT code, with a search for lower electronic states, 3 runs (11 to 21 atoms): 15 to 44 s each on 8 vCPUs (AMD EPYC, Intel Xeon).", "HSE06-D3(BJ) single point of a molecule in the DFT code, with a search for lower electronic states (21 atoms): 8 s on one H200.", "HSE06-D3(BJ) single point of a molecule in the DFT code, with a search for lower electronic states, 2 runs (11 atoms): 55 to 65 s each on 8 vCPUs (Intel Xeon).", "HSE06-D3(BJ) single point, with a search for lower electronic states (80 atoms): 17 s on one H200.", "rev-vdW-DF2 single points on 6 structures in the DFT code, with a search for lower electronic states (101 atoms): 402 s on 16 vCPUs (AMD EPYC).", "optB88-vdW single points on 6 structures in the DFT code, with a search for lower electronic states (101 atoms): 955 s on 16 vCPUs (AMD EPYC).", "HSE06-D3(BJ) single points on 6 structures in the DFT code, with a search for lower electronic states (101 atoms): 2,880 s on 16 vCPUs (AMD EPYC).", "rev-vdW-DF2 single points on 7 structures in the DFT code, with a search for lower electronic states (101 atoms): 472 s on 16 vCPUs (AMD EPYC).", "optB88-vdW single points on 7 structures in the DFT code, with a search for lower electronic states (101 atoms): 453 s on 16 vCPUs (AMD EPYC).", "HSE06-D3(BJ) single points on 7 structures in the DFT code, with a search for lower electronic states (101 atoms): 7,218 s on 16 vCPUs (Intel Xeon).", "rev-vdW-DF2 single points on 5 structures in the DFT code, with a search for lower electronic states (101 atoms): 259 s on 16 vCPUs (AMD EPYC).", "optB88-vdW single points on 5 structures in the DFT code, with a search for lower electronic states (101 atoms): 1,082 s on 16 vCPUs (Intel Xeon).", "HSE06-D3(BJ) single points on 5 structures in the DFT code, with a search for lower electronic states (101 atoms): 1,760 s on 16 vCPUs (AMD EPYC).", "r²SCAN+rVV10 force constants by finite differences in the DFT code, 19 runs (80 to 101 atoms): 176 to 2,488 s each on 16 vCPUs (AMD EPYC, Intel Xeon).", "r²SCAN+rVV10 force constants by finite differences in the DFT code, 2 runs (11 to 21 atoms): 728 to 1,027 s each on 8 vCPUs (AMD EPYC, Intel Xeon).", "ωB97M-V single point, with a search for lower electronic states (80 atoms): 43 s on one H200.", "ωB97M-V single point of a molecule in the DFT code, with a search for lower electronic states (21 atoms): 20 s on one H200.", "ωB97M-V single point, with a search for lower electronic states, 2 runs (101 atoms): 2,666 to 2,826 s each on 16 vCPUs (AMD EPYC, Intel Xeon).", "single points of a molecule or a capped cluster in HSE06-D3(BJ), ωB97M-V, r²SCAN+rVV10, in a triple-zeta basis, in the DFT code, 4 runs (11 to 33 atoms): 19 to 365 s each on 8 vCPUs (Intel Xeon).", "single points of a molecule or a capped cluster in HSE06-D3(BJ), ωB97M-V, r²SCAN+rVV10, in a triple-zeta basis, in the DFT code, 4 runs (44 atoms): 87 to 160 s each on 16 vCPUs (AMD EPYC, Intel Xeon)."]}